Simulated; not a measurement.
{"formula": "Pd6GaAl", "space_group": "P4/mmm", "property": "Bader charges", "method": {"name": "r²SCAN, with Bader's analysis of the density", "program": "our DFT code", "known_error": "In our tests on over 100 crystals, our DFT code's and VASP's mean charges of an element differed by 0.01 e in the median, and by about 0.3 e at most, in perchlorates, where our DFT code's match a calculation with all the electrons."}, "notes": ["Sites are numbered by element in the order of the structure's list, and are given only where an element's atoms differ by 0.05 e or more.", "A Bader charge is not an oxidation state: in a salt it's usually smaller, and in an alloy it also counts how the atoms share the space.", "Our own script averages the atoms' charges, and gives any maximum of the density on a bond between two like atoms of a non-metal or metalloid to those atoms.", "Electrons between the atoms, as in an electride, count as an atom's unless the density has a maximum there."], "caution": "The crystal's structure or ground state is in some doubt; see the notes after the results.", "structure": {"cell": {"a": 3.88, "c": 7.75}, "sites": [["Pd", "1a", 0, 0, 0], ["Pd", "1b", 0, 0, 0.5], ["Pd", "4i", 0, 0.5, 0.2519], ["Ga", "1c", 0.5, 0.5, 0], ["Al", "1d", 0.5, 0.5, 0.5]], "relaxed_in": "r²SCAN", "starting_structure": "a guess, made by putting other elements into another crystal's structure, and relaxing or resizing it with learned potentials"}, "values": {"mean_charges_e": {"Pd": -0.41, "Ga": 0.68, "Al": 1.79}, "charges_of_unlike_sites_e": {"Pd1": -0.25, "Pd2": -0.55, "Pd3": -0.42}, "mean_basin_volumes_Å3": {"Pd": 16.3, "Ga": 12.0, "Al": 7.0}}, "ground_state": {"method": "r²SCAN", "program": "our DFT code", "energy_above_hull_meV_per_atom": 55, "magnetic_order": "none"}, "notes_on_the_results": {"notes": ["The remaining notes are on the crystal's structure and ground state.", "Another structure of this formula, one from Alexandria in space group Cmmm, lies 40 meV per atom below the crystal."]}, "run_times": {"this_property": ["Our DFT code, r²SCAN single point with Bader charges (8 atoms, 810 k-points): 24 s on 4 vCPUs (Intel Xeon)."]}}